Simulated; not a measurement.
{"formula": "Ba2ZnTcO6", "space_group": "Fm-3m", "property": "Bader charges", "method": {"name": "r²SCAN, with Bader's analysis of the density", "program": "our DFT code", "known_error": "In our tests on over 100 crystals, our DFT code's and VASP's mean charges of an element differed by 0.01 e in the median, and by about 0.3 e at most, in perchlorates, where our DFT code's match a calculation with all the electrons."}, "notes": ["A Bader charge is not an oxidation state: in a salt it's usually smaller, and in an alloy it also counts how the atoms share the space.", "Our own script averages the atoms' charges, and gives any maximum of the density on a bond between two like atoms of a non-metal or metalloid to those atoms.", "Electrons between the atoms, as in an electride, count as an atom's unless the density has a maximum there.", "The remaining notes are on the crystal's structure and ground state.", "Without a U, r²SCAN can turn an insulating oxide or halide with moments into a metal.", "r²SCAN can give a metal moments that are too large, or that the real one lacks, and can choose the wrong order."], "caution": "The crystal's structure or ground state is in some doubt; see the notes after the results.", "values": {"mean_charges_e": {"Ba": 1.6, "Zn": 1.4, "Tc": 2.48, "O": -1.18}, "mean_basin_volumes_Å3": {"Ba": 20.9, "Zn": 8.6, "Tc": 8.8, "O": 12.1}}, "structure": {"cell": {"a": 8.08}, "sites": [["Ba", "8c", 0.25, 0.25, 0.25], ["Zn", "4a", 0, 0, 0], ["Tc", "4b", 0.5, 0.5, 0.5], ["O", "24e", 0.2621, 0, 0]], "relaxed_in": "r²SCAN", "starting_structure": "a calculated one from the Open Quantum Materials Database"}, "ground_state": {"method": "r²SCAN", "program": "our DFT code", "energy_above_hull_meV_per_atom": 0, "magnetic_order": "ferromagnetic"}, "notes_on_the_results": {"notes": ["The remaining notes are on the crystal's structure and ground state.", "The Tc ions lie on a symmetry axis and, by a rough count from the net moment, may have their d level partly filled. Uniform strains that split it led to no clearly lower state, but no run started from a Jahn–Teller distortion that alternates from ion to ion. So r²SCAN could have missed a gap that needs such a distortion, or an order of the orbitals or charges."]}, "run_times": {"this_property": ["Our DFT code, r²SCAN single point with Bader charges (10 atoms, 1,024 k-points, spin-polarised): 56 s on 4 vCPUs (Intel Xeon)."]}}